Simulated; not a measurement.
{"formula": "Ag2Pd(NO2)4", "space_group": "P2_1/c", "property": "Bader charges", "method": {"name": "r²SCAN, with Bader's analysis of the density", "program": "our DFT code", "known_error": "In our tests on over 100 crystals, our DFT code's and VASP's mean charges of an element differed by 0.01 e in the median, and by about 0.3 e at most, in perchlorates, where our DFT code's match a calculation with all the electrons."}, "notes": ["Sites are numbered by element in the order of the structure's list, and are given only where an element's atoms differ by 0.05 e or more.", "A Bader charge is not an oxidation state: in a salt it's usually smaller, and in an alloy it also counts how the atoms share the space.", "Our own script averages the atoms' charges, and gives any maximum of the density on a bond between two like atoms of a non-metal or metalloid to those atoms.", "The remaining notes are on the crystal's structure and ground state.", "r²SCAN puts Cu's and Ag's filled d levels too high, so such a compound's gap is typically 0.8 to 1.5 eV too narrow, and can close."], "values": {"mean_charges_e": {"Ag": 0.76, "Pd": 0.83, "N": 0.49, "O": -0.54}, "charges_of_unlike_sites_e": {"O1": -0.52, "O2": -0.5, "O3": -0.56, "O4": -0.55, "O5": -0.51, "O6": -0.56, "O7": -0.52, "O8": -0.56}, "mean_basin_volumes_Å3": {"Ag": 19.5, "Pd": 17.1, "N": 7.5, "O": 14.0}}, "structure": {"cell": {"a": 7.581, "b": 14.818, "c": 8.542, "beta": 124.35}, "sites": [["Ag", "4e", 0.1437, 0.1593, 0.0726], ["Ag", "4e", 0.2767, 0.5814, 0.2688], ["Pd", "4e", 0.2956, 0.6304, 0.8388], ["N", "4e", 0.0682, 0.5351, 0.772], ["N", "4e", 0.1404, 0.7177, 0.908], ["N", "4e", 0.4453, 0.5454, 0.7597], ["N", "4e", 0.4678, 0.2211, 0.5811], ["O", "4e", 0.0351, 0.6869, 0.9649], ["O", "4e", 0.0914, 0.0182, 0.3916], ["O", "4e", 0.1016, 0.0326, 0.8902], ["O", "4e", 0.1397, 0.6993, 0.3864], ["O", "4e", 0.2945, 0.2127, 0.4297], ["O", "4e", 0.4552, 0.0367, 0.2944], ["O", "4e", 0.4677, 0.0749, 0.8151], ["O", "4e", 0.5045, 0.717, 0.3084]], "relaxed_in": "r²SCAN", "starting_structure": "a calculated one from the Materials Project"}, "ground_state": {"method": "r²SCAN", "program": "our DFT code", "energy_above_hull_meV_per_atom": 71, "magnetic_order": "none"}, "run_times": {"this_property": ["Our DFT code, r²SCAN single point with Bader charges (60 atoms, 48 k-points): 62 s on 16 vCPUs (AMD EPYC)."]}}